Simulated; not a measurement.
{"material": "amorphous SiO₂/largely crystalline HfO₂ with an oxide layer of 75% Te and 25% La", "family": "dipole layers between amorphous silica and largely crystalline hafnia", "design": {"dopant": "Te", "codopant": "La", "share": 25}, "added_cations_1e14_per_cm2": {"La": 1.81, "Te": 5.44}, "method": "Learned potentials made this structure. NEP89 quenched the two films, and PET-MAD relaxed them, and then, with every mass set to 25 u, melted the middle of the stack at 5000 K, held it at 3200 K for 4.5 ps, cooled it to 1400 K in 9 ps and then to 100 K, and relaxed it. r²SCAN at 500 eV (PAW, Γ point, dipole correction) then relaxed it for up to 12 steps, towards 0.12 eV/Å. Atoms tagged 0 stayed where the potentials put them, and those tagged 2 moved as one body. The undoped stacks' and crystalline oxides' values were calculated beforehand in the DFT code, with the same PAW files. A threshold shift is the vacuum step of a blank, which is the same stack with a layer of HfO₂, less this stack's.", "check_against_measurements": "This method missed its check: for six elements, differences between mean shifts were 0.32 V off, where 0.25 was allowed and predicting no change gives 0.44. That supports a large change's direction, and not its size. The other quantities are unchecked. No measured shift was compared for Te.", "limits": "There is no silicon channel, gate metal or fixed charge, and the layer was put at the interface by hand. The potentials have no explicit long-range electrostatics. PET-MAD's energies favour large dipoles more than r²SCAN's do, so it probably exaggerates differences between layers. The slab's free faces can set its gap. The melt's height is fixed by an assumed volume for each oxide, which the added thickness mostly repeats.", "note": "This is one small glass. Its step scatters from glass to glass by 0.6 to 1.2 V, depending on the layer, so only the mean of many is a prediction. A state's shares are as the DFT code divides it among the atoms, and another division would give other shares.", "zero_of_the_shifts": "The blank only adds HfO₂ to HfO₂, which should shift nothing, yet its vacuum step lies 0.26 ± 0.05 V from that of the stack with no layer, for an unknown cause. So the zero of these shifts is unsure by about that much, and those from the blank were mostly more negative than the measured ones.", "threshold_shift_of_all_cells_V": {"mean": -0.716, "standard_error": 0.081, "cells": 128, "mean_from_the_stack_with_no_layer": -0.451}, "r2SCAN": {"vacuum_step_hafnia_less_silica_eV": -1.631, "slab_gap_eV": 2.531, "highest_filled_state_shares": {"Si": 0.02, "O": 0.78, "Hf": 0.01, "Te": 0.18, "La": 0.0}, "lowest_empty_state_shares": {"Si": 0.0, "O": 0.4, "Hf": 0.09, "Te": 0.51, "La": 0.0}, "threshold_shift_V": 1.01, "largest_force_left_eV_per_angstrom": 0.303, "dopants": {"La": {"effective_coordination_number": 5.16, "oxygen_bond_angstrom": 2.469, "share_of_its_oxygens_on_Si": 0.75, "share_of_its_oxygens_on_Hf": 0.17}, "Te": {"effective_coordination_number": 3.42, "oxygen_bond_angstrom": 1.933, "share_of_its_oxygens_on_Si": 0.3, "share_of_its_oxygens_on_Hf": 0.5}}, "Si_O_Si_bridges": 39, "oxygens_on_one_Si": 18, "O_O_bonds": 0}, "structure_from_the_learned_potentials": {"cell_angstrom": [10.5, 10.5, 30.0], "elements": "Si O O Si Si O O O O Si O O O Si O Si O Si O O O O Si O Si Si Si Si O O Si O O O Si Si Si Si O O O O Si O O O Si O O O O O O O O Si O O O O O O O O O Si O Si O Si O Si O O O Hf O O Hf O Hf Hf Hf O O Hf Hf O Hf O O O Hf O Hf O O O O O Hf Hf O O Hf O Hf O O O O O O Hf Hf O O Hf O O O O O Hf O Hf O O O Hf O Hf O O O Hf Hf O O Hf O O O O Te O O Te O Te O O La O O Te O Te O Te O O La O O O O", "tags": "01111010111010101101110001110011001101001000010100111111110111100010000121221121212121122221121111212221221111211112212212112222221221121211212111111111111111111111111", "positions_angstrom": [[6.169, 8.598, 8.456], [2.363, 0.312, 13.456], [10.148, 3.085, 9.863], [0.971, 8.837, 10.795], [7.81, 1.766, 10.972], [3.147, 6.063, 6.697], [3.712, 6.623, 10.859], [7.966, 6.501, 5.954], [5.536, 8.14, 9.888], [8.97, 6.418, 12.025], [0.422, 9.503, 12.182], [3.481, 0.656, 8.117], [6.14, 3.87, 12.803], [1.668, 5.991, 7.387], [0.478, 9.135, 14.735], [1.436, 3.488, 6.088], [6.121, 9.264, 19.056], [1.462, 9.458, 13.488], [7.749, 8.847, 8.647], [8.755, 4.356, 15.28], [6.976, 3.05, 10.417], [1.154, 7.196, 11.201], [9.06, 3.06, 6.434], [9.16, 4.525, 7.078], [2.323, 1.757, 8.304], [9.893, 3.57, 11.395], [6.001, 4.071, 11.222], [2.212, 6.299, 10.386], [2.502, 4.258, 5.075], [5.231, 5.897, 5.297], [8.966, 7.983, 9.331], [8.683, 0.994, 9.83], [0.892, 1.212, 8.826], [1.892, 6.64, 8.867], [5.284, 6.913, 10.907], [9.992, 4.88, 16.136], [6.396, 6.218, 6.441], [6.658, 7.101, 13.515], [6.425, 4.864, 7.378], [9.197, 1.808, 7.467], [7.626, 5.973, 12.874], [5.918, 7.503, 7.296], [6.14, 3.351, 6.801], [2.119, 2.193, 6.752], [5.834, 2.175, 7.871], [2.84, 2.963, 9.191], [3.899, 4.96, 5.724], [5.536, 7.526, 12.418], [10.445, 3.09, 5.493], [4.702, 3.563, 6.052], [6.074, 6.365, 14.868], [5.026, 0.985, 10.137], [2.007, 4.753, 10.807], [9.385, 5.079, 11.246], [6.193, 5.61, 10.658], [2.965, 3.436, 10.701], [4.47, 3.826, 10.88], [2.412, 9.425, 10.48], [7.493, 2.953, 5.918], [3.008, 5.654, 15.96], [8.55, 7.459, 10.839], [10.324, 8.849, 9.608], [2.905, 4.062, 13.608], [9.209, 6.753, 8.285], [0.376, 6.528, 6.466], [5.028, 0.92, 8.535], [5.614, 3.667, 16.011], [9.854, 1.72, 8.949], [5.696, 10.062, 8.035], [9.309, 6.097, 6.836], [1.32, 4.409, 7.448], [6.435, 6.915, 16.412], [7.321, 10.278, 23.108], [9.066, 3.759, 21.343], [2.067, 2.542, 24.873], [5.571, 3.914, 23.398], [7.519, 6.584, 19.294], [3.105, 2.601, 16.281], [3.823, 6.497, 24.501], [2.952, 1.188, 20.471], [2.071, 3.912, 23.4], [7.166, 8.184, 20.559], [9.07, 9.164, 23.4], [5.516, 1.497, 20.43], [5.574, 5.352, 24.924], [3.963, 3.034, 20.558], [0.428, 7.969, 20.622], [7.319, 7.752, 22.916], [0.323, 6.499, 24.501], [0.318, 7.751, 22.916], [9.071, 7.793, 24.874], [5.62, 9.272, 21.377], [4.466, 10.162, 19.848], [5.573, 0.102, 24.923], [6.909, 3.884, 14.62], [4.146, 0.509, 18.049], [1.678, 6.346, 21.033], [5.525, 10.414, 13.91], [2.068, 7.792, 24.876], [8.642, 9.577, 16.059], [2.07, 9.163, 23.402], [7.323, 6.499, 24.5], [3.816, 7.751, 22.917], [2.551, 8.253, 13.374], [0.321, 1.249, 24.498], [0.321, 10.276, 23.11], [0.284, 4.617, 20.79], [3.891, 5.105, 19.876], [9.829, 4.905, 17.748], [0.375, 0.256, 19.386], [0.317, 2.5, 22.914], [5.707, 6.668, 20.834], [9.789, 6.21, 20.259], [7.216, 2.583, 20.739], [5.943, 5.266, 19.291], [9.071, 0.102, 24.924], [3.814, 2.5, 22.914], [9.384, 8.002, 15.004], [0.323, 5.028, 23.111], [2.072, 0.101, 24.924], [2.067, 3.615, 21.312], [5.568, 2.544, 24.869], [1.673, 9.518, 21.316], [3.685, 6.844, 20.928], [2.074, 5.351, 24.925], [3.821, 1.25, 24.499], [9.068, 2.544, 24.87], [3.821, 5.027, 23.11], [5.569, 7.793, 24.872], [9.071, 3.914, 23.398], [0.011, 6.404, 15.739], [7.322, 1.25, 24.497], [3.82, 10.276, 23.11], [8.469, 1.244, 19.811], [0.834, 3.927, 15.842], [5.57, 9.164, 23.399], [9.262, 6.8, 18.306], [7.316, 2.503, 22.913], [5.651, 3.892, 21.294], [1.163, 0.97, 21.093], [9.072, 5.352, 24.924], [9.081, 8.79, 21.245], [7.322, 5.029, 23.108], [0.388, 7.851, 18.68], [1.816, 2.557, 13.5], [0.403, 2.783, 19.64], [6.966, 0.713, 11.865], [7.253, 9.747, 17.448], [4.452, 3.223, 18.484], [9.827, 1.603, 18.589], [3.506, 8.377, 19.794], [8.866, 2.464, 12.017], [4.131, 10.248, 11.792], [0.483, 3.702, 12.6], [6.093, 8.512, 16.495], [7.321, 0.276, 13.768], [8.091, 6.883, 16.482], [2.414, 4.292, 17.017], [9.948, 6.922, 13.21], [4.858, 2.028, 17.014], [7.318, 1.962, 14.641], [5.663, 6.029, 17.473], [1.82, 6.182, 13.875], [7.193, 3.728, 19.168], [7.644, 8.29, 13.914], [8.441, 8.806, 18.581], [2.537, 2.201, 11.7]]}, "structure_after_r2SCAN": {"cell_angstrom": [10.5, 10.5, 30.0], "elements": "Si O O Si Si O O O O Si O O O Si O Si O Si O O O O Si O Si Si Si Si O O Si O O O Si Si Si Si O O O O Si O O O Si O O O O O O O O Si O O O O O O O O O Si O Si O Si O Si O O O Hf O O Hf O Hf Hf Hf O O Hf Hf O Hf O O O Hf O Hf O O O O O Hf Hf O O Hf O Hf O O O O O O Hf Hf O O Hf O O O O O Hf O Hf O O O Hf O Hf O O O Hf Hf O O Hf O O O O Te O O Te O Te O O La O O Te O Te O Te O O La O O O O", "tags": "01111010111010101101110001110011001101001000010100111111110111100010000121221121212121122221121111212221221111211112212212112222221221121211212111111111111111111111111", "positions_angstrom": [[6.169, 8.598, 8.456], [2.354, 0.289, 13.498], [10.106, 3.124, 9.839], [0.989, 8.831, 10.832], [7.722, 1.765, 10.953], [3.147, 6.063, 6.697], [3.646, 6.621, 10.907], [7.966, 6.501, 5.954], [5.504, 8.093, 9.852], [8.825, 6.47, 12.041], [0.397, 9.517, 12.19], [3.481, 0.656, 8.117], [6.216, 3.858, 12.865], [1.668, 5.991, 7.387], [0.255, 9.424, 14.741], [1.436, 3.488, 6.088], [6.226, 9.825, 19.251], [1.362, 9.463, 13.548], [7.749, 8.847, 8.647], [8.677, 4.557, 15.557], [6.865, 3.054, 10.41], [1.106, 7.168, 11.215], [9.06, 3.06, 6.434], [9.16, 4.525, 7.078], [2.323, 1.757, 8.304], [9.783, 3.631, 11.358], [5.902, 4.013, 11.305], [2.172, 6.289, 10.386], [2.502, 4.258, 5.075], [5.231, 5.897, 5.297], [8.964, 7.988, 9.336], [8.66, 1.018, 9.827], [0.892, 1.212, 8.826], [1.892, 6.64, 8.867], [5.212, 6.917, 10.909], [9.91, 5.18, 16.366], [6.396, 6.218, 6.441], [6.572, 7.292, 13.509], [6.425, 4.864, 7.378], [9.197, 1.808, 7.467], [7.492, 6.073, 12.941], [5.918, 7.503, 7.296], [6.14, 3.351, 6.801], [2.119, 2.193, 6.752], [5.834, 2.175, 7.871], [2.883, 2.978, 9.177], [3.899, 4.96, 5.724], [5.454, 7.634, 12.378], [10.445, 3.09, 5.493], [4.702, 3.563, 6.052], [5.972, 6.759, 14.919], [4.984, 0.98, 10.133], [1.98, 4.747, 10.828], [9.21, 5.125, 11.252], [6.033, 5.55, 10.719], [2.856, 3.366, 10.724], [4.338, 3.665, 11.197], [2.456, 9.388, 10.598], [7.493, 2.953, 5.918], [2.956, 5.743, 15.608], [8.475, 7.5, 10.834], [10.338, 8.831, 9.635], [2.643, 3.484, 13.894], [9.209, 6.753, 8.285], [0.376, 6.528, 6.466], [5.028, 0.92, 8.535], [5.535, 3.972, 15.971], [9.854, 1.72, 8.949], [5.696, 10.062, 8.035], [9.309, 6.097, 6.836], [1.32, 4.409, 7.448], [6.339, 7.202, 16.474], [7.174, 10.793, 23.26], [8.958, 4.253, 21.486], [1.92, 3.058, 25.026], [5.424, 4.429, 23.55], [7.329, 7.235, 19.333], [3.072, 2.899, 16.603], [3.676, 7.013, 24.653], [2.85, 1.67, 20.538], [1.923, 4.428, 23.553], [6.989, 8.625, 20.82], [8.923, 9.679, 23.553], [5.401, 1.994, 20.597], [5.426, 5.868, 25.077], [3.84, 3.528, 20.693], [0.281, 8.5, 20.776], [7.172, 8.267, 23.069], [0.176, 7.014, 24.653], [0.171, 8.266, 23.069], [8.923, 8.309, 25.026], [5.472, 9.754, 21.545], [4.431, 10.644, 19.954], [5.425, 0.618, 25.076], [6.95, 3.928, 14.687], [4.136, 0.908, 18.153], [1.528, 6.849, 21.149], [5.715, 10.391, 14.003], [1.92, 8.308, 25.028], [8.159, 9.887, 15.696], [1.923, 9.678, 23.554], [7.175, 7.014, 24.652], [3.668, 8.266, 23.07], [2.277, 8.14, 13.575], [0.174, 1.765, 24.651], [0.173, 10.792, 23.263], [0.115, 5.109, 20.802], [3.767, 5.6, 20.026], [9.761, 5.398, 17.978], [0.184, 0.592, 19.714], [0.17, 3.016, 23.067], [5.575, 7.117, 21.033], [9.588, 6.74, 20.429], [7.103, 3.09, 20.894], [5.824, 5.756, 19.43], [8.923, 0.617, 25.076], [3.667, 3.016, 23.067], [9.282, 8.156, 14.94], [0.175, 5.543, 23.264], [1.924, 0.617, 25.077], [1.89, 4.072, 21.428], [5.421, 3.059, 25.022], [1.581, 10.02, 21.498], [3.536, 7.336, 21.075], [1.926, 5.866, 25.078], [3.674, 1.765, 24.651], [8.921, 3.059, 25.022], [3.674, 5.542, 23.263], [5.421, 8.309, 25.025], [8.924, 4.43, 23.551], [-0.072, 6.62, 15.755], [7.174, 1.766, 24.649], [3.673, 10.792, 23.263], [8.25, 1.703, 19.9], [0.725, 4.16, 16.164], [5.423, 9.68, 23.552], [9.125, 7.326, 18.428], [7.169, 3.018, 23.066], [5.522, 4.382, 21.451], [1.09, 1.522, 21.261], [8.925, 5.868, 25.076], [8.906, 9.289, 21.365], [7.174, 5.545, 23.261], [0.284, 8.303, 18.85], [1.431, 2.24, 13.363], [0.229, 3.115, 19.782], [6.872, 0.749, 11.855], [7.061, 10.119, 17.38], [4.468, 3.717, 18.672], [9.693, 1.859, 18.763], [3.455, 8.86, 19.92], [8.791, 2.496, 11.981], [4.281, 10.288, 11.875], [0.379, 3.797, 12.556], [5.881, 8.746, 16.758], [7.485, 0.375, 13.838], [8.002, 7.223, 16.522], [2.426, 4.683, 16.981], [9.835, 6.957, 13.227], [4.873, 2.486, 17.238], [7.282, 2.026, 14.841], [5.601, 6.25, 17.516], [1.603, 5.983, 13.684], [7.141, 4.292, 19.375], [7.664, 8.45, 13.685], [8.569, 9.373, 18.203], [2.208, 2.112, 11.564]]}, "run_times": ["melt and quench of 2 cells with the learned potential PET-MAD, 64 runs (167 atoms): 2,096 to 5,328 s each on 4 vCPUs (AMD EPYC, Intel Xeon).", "r²SCAN relaxation, 128 runs (167 atoms): 142 to 1,165 s each on 16 vCPUs (AMD EPYC, Intel Xeon).", "HSE06 single point, 4 runs (167 atoms): 651 to 1,505 s each on 16 vCPUs (AMD EPYC, Intel Xeon)."]}